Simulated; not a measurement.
{"formula": "K3Mn2Cl9", "space_group": "C2/c", "property": "Bader charges", "method": {"name": "r²SCAN+U+rVV10 (U = 1.7 eV on Mn), with Bader's analysis of the density", "program": "our DFT code", "known_error": "In our tests on over 100 crystals, our DFT code's and VASP's mean charges of an element differed by 0.01 e in the median, and by about 0.3 e at most, in perchlorates, where our DFT code's match a calculation with all the electrons."}, "notes": ["Sites are numbered by element in the order of the structure's list, and are given only where an element's atoms differ by 0.05 e or more.", "A Bader charge is not an oxidation state: in a salt it's usually smaller, and in an alloy it also counts how the atoms share the space.", "Our own script averages the atoms' charges, and gives any maximum of the density on a bond between two like atoms of a non-metal or metalloid to those atoms.", "The remaining notes are on the crystal's structure and ground state.", "In our tests on five chlorides and bromides, the gap in r²SCAN with a U was up to 1.5 eV too narrow.", "r²SCAN+U+rVV10 can choose the wrong magnetic order, or give one to a crystal that really has none."], "caution": "The crystal's structure or ground state is in some doubt; see the notes after the results.", "values": {"mean_charges_e": {"K": 0.89, "Mn": 1.59, "Cl": -0.65}, "charges_of_unlike_sites_e": {"Cl1": -0.63, "Cl2": -0.64, "Cl3": -0.74, "Cl4": -0.61, "Cl5": -0.6}, "mean_basin_volumes_Å3": {"K": 21.8, "Mn": 9.6, "Cl": 30.4}}, "structure": {"cell": {"a": 14.063, "b": 11.691, "c": 8.874, "beta": 101}, "sites": [["K", "4e", 0, 0.0898, 0.25], ["K", "8f", 0.1502, 0.4142, 0.0994], ["Mn", "8f", 0.0925, 0.2456, 0.6531], ["Cl", "4e", 0, 0.6051, 0.25], ["Cl", "8f", 0.0572, 0.1605, 0.9359], ["Cl", "8f", 0.0862, 0.3474, 0.4179], ["Cl", "8f", 0.1667, 0.0784, 0.6173], ["Cl", "8f", 0.2307, 0.325, 0.783]], "relaxed_in": "r²SCAN+U+rVV10 (U = 1.7 eV on Mn)", "starting_structure": "a calculated one from the Alexandria database"}, "ground_state": {"method": "r²SCAN+U+rVV10", "program": "our DFT code", "energy_above_hull_meV_per_atom": 35, "magnetic_order": "antiferromagnetic"}, "notes_on_the_results": {"notes": ["The remaining notes are on the crystal's structure and ground state.", "The crystal's relaxation began in space group R-3c with 28 atoms in the primitive cell, and didn't keep that symmetry.", "Against the structure on which the magnetic orders were first compared, the lowest one's relaxation strains the crystal by up to 4.4% and shifts atoms by up to 0.43 Å."]}, "run_times": {"this_property": ["Our DFT code, r²SCAN+U+rVV10 single point with Bader charges (56 atoms, 36 k-points, spin-polarised): 6.0 min on 16 vCPUs (Intel Xeon)."]}}